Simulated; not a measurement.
{"formula": "TcO2", "space_group": "P2_1/c", "property": "altermagnetism and spin splitting", "method": {"name": "r²SCAN", "program": "dft", "known_error": "Its classing of a given order agreed with a second analysis for all 137 antiferromagnets in our tests, so it is as sure as the calculated order and structure."}, "notes": ["These values belong to the calculated collinear order, which may well not be the real one, and another order would have others.", "In the calculated order, spins are opposed in all of the Tc–Tc pairs at 2.62 Å and in none at 3.09 Å. The real crystal's pattern can be another.", "The remaining notes are on the crystal's structure and ground state.", "r²SCAN can choose the wrong magnetic order, or give one to a crystal that really has none."], "caution": "The crystal's structure or ground state is in some doubt; see the notes after the results.", "values": {"is_altermagnet": false, "largest_spin_moment_within_a_sphere_μB": 1.18, "best_other_order_less_best_altermagnet_meV_per_magnetic_atom": -57}, "structure": {"cell": {"a": 5.508, "b": 4.804, "c": 5.533, "beta": 117.84}, "sites": [["Tc", "4e", 0.2375, 0.0079, 0.2208], ["O", "4e", 0.1139, 0.7015, 0.3791], ["O", "4e", 0.3938, 0.1839, 0.5944]], "relaxed_in": "r²SCAN", "starting_structure": "a calculated one from the Materials Project"}, "ground_state": {"method": "r²SCAN", "program": "dft", "energy_above_hull_meV_per_atom": 0, "magnetic_order": "antiferromagnetic"}, "notes_on_the_results": {"notes": ["It isn't an altermagnet, since a translation takes one spin's atoms to the other's, which makes the two spins' bands the same at every k-point. Of the orders that were searched, the best altermagnet lies 57 meV per Tc higher. That compares the best order of each sort on the structure and k-points of the search's rougher runs, and so leaves out what each gains by relaxing.", "The remaining notes are on the crystal's structure and ground state.", "Without a U, the gap in r²SCAN of a compound with moments on an open d shell can be several times too narrow."]}}